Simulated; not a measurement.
{"formula": "LaAsSe", "space_group": "I4/mmm", "property": "relaxed structure and formation energy", "method": {"name": "r²SCAN+rVV10", "program": "dft"}, "notes": ["A learned potential took the relaxation's first steps, and DFT finished it. No distortion of lower symmetry was looked for, except any that an order of spins or orbitals brings, so the crystal may be unstable against one.", "The hull is built from a list of measured and predicted phases of these elements, in the same method. Most of those were relaxed by a learned potential and then loosely by DFT, which in a few left the potential's cell as it was.", "The formation energy is relative to double hcp La, grey As and trigonal Se."], "caution": "Some of these results are doubtful; see the notes after them.", "values": {"formation_energy_eV_per_atom": -1.749, "energy_above_hull_meV_per_atom": 64, "cohesive_energy_eV_per_atom": 5.08, "band_gap_eV": 0.0, "states_at_fermi_level_per_eV_per_atom": 0.14, "unenhanced_sommerfeld_coefficient_mJ_per_K2_per_mol_of_atoms": 0.34, "density_g_per_cm3": 6.45, "volume_Å3_per_atom": 25.14, "magnetic_order": "none", "dimensions_of_bonding": 3, "is_polar": false, "nearest_neighbours_Å": {"As–As": 2.87, "La–Se": 3.0}, "neighbours": {"La": "5 Se (4 at 3.00 and 1 at 3.15 Å) and 4 As at 3.27 Å", "As": "4 As at 2.87 Å and 4 La at 3.27 Å", "Se": "5 La (4 at 3.00 and 1 at 3.15 Å)"}, "lowest_mixture_of_other_formulas": [{"formula": "La3AsSe3", "space_group": "P2_13", "share_of_atoms": 0.778, "formation_energy_eV_per_atom": -2.232, "structure_is_by_analogy": true}, {"formula": "As", "share_of_atoms": 0.222}], "energy_above_that_mixture_meV_per_atom": -13}, "structure": {"cell": {"a": 4.065, "c": 18.254}, "sites": [["La", "4e", 0, 0, 0.1401], ["As", "4c", 0, 0.5, 0], ["Se", "4e", 0, 0, 0.313]], "relaxed_in": "r²SCAN+rVV10", "before_relaxation": {"source": "a calculated one from the Alexandria database", "space_group": "I4/mmm", "cell": {"a": 4.102, "c": 18.182}, "sites": [["La", "4e", 0, 0, 0.1398], ["As", "4c", 0, 0.5, 0], ["Se", "4e", 0, 0, 0.3138]]}}, "notes_on_the_results": {"notes": ["The states at the Fermi level are averaged over about 0.1 eV. Its bands overlap so little that this average may be what gives it most of them, so they and the Sommerfeld coefficient are only rough.", "Through its 4 As and 5 Se, La shares faces with 5 La, edges with 4 La, and corners with 8 La.", "The crystal lies 64 meV per atom above another structure of this formula, one built by analogy with a form of CeAsSe, in space group Pnma. That structure has a formation energy of −1.813 eV per atom and 25.7 Å³ per atom, and is listed with 24 atoms in its primitive cell. On its own mesh of k-points, that structure's gap is 0.6 eV in r²SCAN+rVV10 (a full calculation, which looks between those k-points, may find it up to 1 eV narrower, or closed).", "No lower state came from starting with parallel spins.", "It has no gap, as the valence and conduction bands overlap, by at least 0.17 eV.", "Its bands, in r²SCAN+rVV10, touch or overlap only slightly, and that functional can close a real gap."], "on_the_method": {"known_error": "On compounds with a large volume per atom in our tests, it missed measured formation enthalpies by 0.06 eV per atom and volumes by 1.7% on average. Its competing phases and elements may have used any of our builds. Put on one zero, their energies agreed within 0.13 meV per atom in nine of ten, but about one magnetic run in fifty ended in another state."}}, "run_times": {"relaxation_and_ground_state": ["The learned potential PET-MAD, first guess at the structure, which DFT may not use (6 atoms): 10 s on 4 vCPUs (AMD EPYC).", "r²SCAN+rVV10 single point, 5 runs (6 atoms): from 8 s (243 k-points, light settings) to 14 s (243 k-points, spin-polarised, light settings) on 4 vCPUs (Intel Xeon), summing to 57 s.", "r²SCAN+rVV10 relaxation (6 atoms, 243 k-points, 5 steps): 10 s on 4 vCPUs (AMD EPYC).", "r²SCAN+rVV10 single point with band energies, 2 runs (6 atoms, 400 k-points): 7 s (bands at 157 k-points) and 16 s (bands at 463 k-points) on 16 vCPUs (Intel Xeon).", "r²SCAN+rVV10 single point with band energies, 2 runs (6 atoms, 400 k-points): 25 s (bands at 95 k-points) and 29 s (bands at 63 k-points) on 4 vCPUs (Intel Xeon).", "Together these used 15 vCPU-minutes."]}}